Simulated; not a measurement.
{"formula": "Bi6SeO12", "space_group": "R-3", "property": "point defect", "of": {"defect": "Mg on Bi's site"}, "method": {"name": "HSE06 supercell at one k-point, with the atoms held where r²SCAN left them after a search in PBEsol, and corrected for its size", "program": "VASP 6.6.1, with our DFT code for the band gap and the permittivities, and pydefect 0.10.1 for the correction", "known_error": "Only two deep acceptors' levels were checked, which were 0.06 and 0.13 eV deeper than measured."}, "notes": ["Charges from +1 to −1 were calculated, in a supercell of 76 atoms whose images lie 10.4 Å apart. There, at one mean-value k-point, away from Γ, VASP relaxed nine defect structures with PBEsol, and then, with r²SCAN, the best at each charge that the defect held. A relaxation stops, often at its first step in the second functional, once it is predicted to gain under 4 meV more in the first or 8 meV in the second, and that gain is counted. One that runs out of steps may have up to 50 meV left. The size correction (after Kumagai and Oba) uses a static permittivity of 25 to 46 by axis.", "This Mg has no valence electron left to give once the defect's charge is −1, so at +1 the further holes are on the host's atoms. Only the nearest neighbours are listed, so longer bonds may be left out.", "In such a compound of Bi, HSE06's gap may be too wide as well as too narrow, and the levels' depths err with it.", "The remaining notes are on the crystal's structure and ground state.", "With spin–orbit coupling a gap in r²SCAN is usually too narrow, so it needn't be nearer the real one than the gap without."], "caution": "Some of these results are doubtful; see the notes after them.", "values": {"host_band_gap_eV": 3.03, "stable_charges": null, "transition_levels": [{"charges": "+1/-1", "above_valence_band_eV": null, "below_conduction_band_eV": null}]}, "structure": {"cell": {"a": 10.412, "c": 9.186}, "sites": [["Bi", "18f", 0.0471, 0.2372, 0.6597], ["Se", "3a", 0, 0, 0], ["O", "18f", 0.0363, 0.161, 0.8894], ["O", "18f", 0.0399, 0.203, 0.3922]], "relaxed_in": "r²SCAN", "starting_structure": "a calculated one from the Alexandria database"}, "ground_state": {"method": "r²SCAN", "program": "our DFT code", "energy_above_hull_meV_per_atom": 103, "magnetic_order": "none"}, "notes_on_the_results": {"notes": ["VASP then ran HSE06 on two of the defect's structures and on the perfect cell, with the atoms held. Those are the states that were stable in r²SCAN or might become so, and the hybrid hasn't tested any other charge. The valence-band top is the perfect cell's highest level, moved by r²SCAN's step from its k-point to the true top, and the gap of 3.0 eV is HSE06's by our DFT code. These values leave out spin–orbit coupling, which narrows the ground state's gap by 0.13 eV.", "As the Fermi level rises through the gap, the defect's charge seems to go from +1 to −1. (+1/−1) isn't settled: at a charge of 0, the search for a trapped hole found only one that has at most a quarter of its orbital on any one atom, and whose depth this method can't give. Such a carrier can still be a small polaron that one atom shares with its neighbours. By r²SCAN or r²SCAN+rVV10, with the self-interaction taken out, most that we examined had over two thirds of their orbital on seven atoms. Whatever that state's energy, the charges +1 and −1 cross 0.85 eV above the valence-band top and 2.18 eV below the conduction-band bottom, so the acceptor level is at least that deep. The charge of +1 may not be stable at all, since the state at a charge of 0 may lie lower.", "Counting from the valence-band top, the study from r²SCAN's energies, in the same gap, has (+1/−1) unsettled at 0.90 eV.", "At a charge of −1, it has 5 O at 2.00 to 2.29 Å, where Bi had 4 O at 2.17 to 2.48 Å, and lies 0.5 Å off the site. At a charge of +1, it has 5 O at 2.00 to 2.25 Å, where Bi had 4 O at 2.17 to 2.48 Å, and lies 0.6 Å off the site, and 2 O atoms have moved 0.8 to 0.9 Å off their sites.", "The remaining notes are on the crystal's structure and ground state.", "Without spin–orbit coupling, a wide gap in r²SCAN of an oxide of Bi is typically within about 10% of the measured edge of absorption."]}, "run_times": {"this_property": ["Our DFT code, r²SCAN single point, 2 runs (19 atoms): 24 s (54 k-points) and 31 s (144 k-points) on 4 vCPUs.", "Our DFT code, HSE06 single point with band energies (19 atoms, 54 k-points, bands at 2 k-points): 99 s on 16 vCPUs (AMD EPYC).", "Our DFT code, r²SCAN single point with band energies (19 atoms, 80 k-points, bands at 4 k-points): 16 s on 4 vCPUs (Intel Xeon 6975P-C).", "Our DFT code, r²SCAN DFPT Γ-point phonons, permittivity and Born charges with their ground state (19 atoms, 4×4×4 k-mesh, further k-points of its own for the field's response): 3.6 min on 4 vCPUs (Intel Xeon 6975P-C).", "pydefect, finite-size charge corrections, 19 runs: 2 to 5 s each on 4 vCPUs, summing to 63 s.", "Its runs, timed or not, include those on the perfect crystal, and the semilocal search for the defect's structures."]}}